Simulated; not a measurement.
{"material": "amorphous B₅₆Si₂₂H₁₄O₈ at 1.694 g/cm³", "nominal_atomic_percent": {"B": 56.0, "H": 14.0, "O": 8.0, "Si": 22.0}, "how_its_cells_were_made": "Learned potentials (NEPs) cooled 6 melts of about 112 atoms (starting temperature 2200 to 2500 K) at 4.7 to 22 K/ps, at the stated density. Of several coolings of each, the amorphous one of lowest energy was annealed by the learned potential PET-MAD. The amorphous ones were 6 from NEP89. VASP, in r²SCAN+rVV10 without spin, then relaxed each glass's atoms at 0 K. Springs hindered gas molecules from forming while it was hot, and O from bonding to C or H. The density is an input. So fast a quench leaves far more dangling bonds than a real film has, and the composition may really crystallise or unmix.", "cell": "Number 3 of 6. One cell's values scatter about the glass's.", "atoms_in_the_cell": {"B": 64, "H": 16, "O": 9, "Si": 25}, "structure": {"method": "A learned potential's quench, last relaxed in r²SCAN+rVV10 by our DFT code.", "cubic_cell_side_angstrom": 11.506, "positions_angstrom": {"B": [[8.08, 6.16, 6.78], [1.27, 4.93, 10.22], [8.02, 6.15, 9.96], [7.6, 3.3, 7.41], [9.94, 8.92, 6.33], [2.25, 6.83, 4.28], [3.01, 7.47, 9.85], [10.6, 3.23, 0.36], [6.27, 5.96, 7.3], [2.48, 8.36, 3.18], [9.08, 8.66, 3.5], [0.69, 5.47, 1.81], [8.89, 4.58, 7.2], [3.59, 5.18, 0.43], [2.59, 6.74, 2.69], [2.47, 6.0, 10.82], [8.44, 3.28, 8.88], [1.72, 7.7, 8.57], [8.05, 4.24, 10.27], [9.28, 4.93, 9.31], [2.8, 7.73, 1.37], [5.56, 4.92, 8.79], [3.96, 6.32, 1.71], [1.76, 4.72, 0.43], [9.82, 7.11, 5.29], [7.49, 7.13, 8.05], [7.9, 9.88, 10.64], [1.9, 8.06, 6.93], [6.39, 8.92, 11.11], [1.48, 9.62, 6.13], [6.88, 2.02, 3.65], [0.5, 3.79, 1.19], [5.96, 4.16, 7.36], [7.26, 4.66, 6.41], [6.52, 5.13, 10.18], [7.79, 1.78, 1.34], [1.64, 8.59, 10.14], [10.27, 10.2, 1.52], [10.69, 9.79, 9.12], [0.61, 4.05, 2.99], [9.13, 6.18, 8.22], [10.74, 3.55, 3.97], [2.42, 3.83, 3.18], [1.7, 5.39, 3.29], [10.18, 6.96, 1.89], [6.66, 3.56, 9.14], [9.56, 8.56, 1.86], [10.6, 9.38, 3.09], [1.84, 8.16, 5.32], [2.75, 5.04, 1.92], [7.94, 8.27, 11.35], [2.15, 7.7, 11.42], [10.17, 8.73, 4.67], [0.37, 8.69, 9.04], [6.36, 6.52, 9.14], [7.76, 10.96, 0.53], [6.81, 9.65, 1.21], [3.79, 6.92, 0.07], [2.39, 6.79, 5.92], [2.2, 6.05, 9.12], [8.69, 9.59, 0.79], [0.49, 9.85, 10.24], [1.76, 2.95, 1.94], [6.35, 10.54, 11.28]], "H": [[4.25, 4.25, 0.1], [6.35, 9.39, 2.28], [4.41, 4.82, 9.06], [5.47, 6.56, 6.64], [6.1, 2.59, 9.56], [3.14, 3.51, 4.08], [2.66, 2.48, 9.39], [6.02, 5.16, 11.25], [2.43, 10.36, 6.24], [3.28, 0.41, 1.52], [5.56, 11.34, 10.88], [3.53, 8.94, 3.28], [7.57, 2.25, 6.86], [5.06, 3.61, 6.8], [4.98, 6.39, 2.31], [6.23, 5.72, 3.94]], "O": [[11.36, 6.5, 1.39], [7.5, 1.36, 4.68], [8.5, 6.79, 5.55], [9.46, 6.12, 2.72], [8.2, 0.79, 0.53], [6.24, 3.2, 3.89], [10.78, 6.14, 5.42], [8.46, 7.03, 10.97], [6.96, 1.5, 2.39]], "Si": [[10.24, 7.9, 8.01], [8.79, 0.34, 4.86], [1.25, 2.98, 9.31], [9.41, 1.46, 8.84], [11.09, 1.7, 10.5], [2.27, 5.41, 7.28], [0.23, 11.2, 0.25], [1.88, 0.91, 1.65], [8.81, 10.59, 9.04], [11.26, 10.29, 6.93], [5.17, 7.68, 10.22], [7.98, 9.05, 7.38], [10.21, 0.23, 2.94], [8.57, 3.6, 0.75], [7.02, 4.57, 4.42], [10.86, 4.63, 10.45], [0.22, 2.14, 5.24], [0.92, 3.55, 6.98], [10.5, 4.54, 5.87], [0.99, 9.57, 3.98], [10.34, 2.52, 2.23], [8.93, 4.6, 2.98], [8.23, 9.58, 5.13], [10.27, 0.94, 6.65], [0.94, 0.43, 3.74]]}}, "density": {"method": "It's an input.", "g_per_cm3": 1.69}, "pressure": {"method": "The static pressure at that density, in r²SCAN+rVV10 by our DFT code.", "known_error": "It was within 1.5 GPa of VASP's in 19 films. It depends on the quench, and isn't a prediction of a deposited film's stress.", "gpa": -2.5}, "thermal_conductivity": {"method": "Calculated by the harmonic theory of Allen and Feldman, in r²SCAN+rVV10 without spin, by our plane-wave PAW DFT code. That relaxed the cell's atoms again at its volume, to 0.003 eV/Å, and found its force constants by perturbation theory, at 500 eV and the k-point (¼, ¼, ¼). They were interpolated to 4×4×4 wavevectors. The long-ranged forces of the Born charges are left out in this cell, and the levels there are smeared by 0.05 eV. A mode's diffusivity sums its couplings to the others by the heat flux, and we gave that sum's delta function a Gaussian's standard deviation of 1.6 meV, which is four spacings of the lower half of the modes. The modes have Bose–Einstein statistics, and the structure is frozen at every temperature. Anharmonicity, the long free paths of sound waves, any electrons' heat and a film's interfaces are left out.", "known_error": "It failed its check, and can read far too low. For 17 films of silicon nitride, silicon and carbon at room temperature, it gave a median 0.7 of the measured value, and 0.4 to 1.0 for eight in ten. It told them apart no better than one constant does. Hydrogenated silicon came out at a third of the measured value, and a bulk diamond-like carbon at under a tenth. Three carbon films read 0.8 to 1.5 at room temperature, and 0.4 to 0.9 at 100 K.", "cautions": ["Some of these results are doubtful; see the notes after them."], "at_300_k_w_per_m_k": 0.544, "along_x_y_and_z_at_300_k_w_per_m_k": [0.23, 0.673, 0.73], "by_temperature_w_per_m_k": {"100 K": 0.28, "150 K": 0.389, "200 K": 0.461, "250 K": 0.51, "300 K": 0.544, "400 K": 0.586, "500 K": 0.609, "600 K": 0.623}, "notes_on_the_results": {"cautions": ["In this cell, halving or doubling the Gaussian changes the value at 100 K by 13%.", "Its response to a field was very uneven, or off by over 10% by the program's estimate, so it was run again without the field."]}}, "notes_on_the_results": {"remarks": ["The cells that count have small voids, as 3% of their volume lies over 2.5 Å from any atom."]}, "run_times": ["r²SCAN+rVV10 relaxation, perturbation theory with a field and Allen–Feldman sums in our DFT code (114 atoms): 696 s on 16 vCPUs (AMD EPYC).", "r²SCAN+rVV10 relaxation, perturbation theory and Allen–Feldman sums in our DFT code (114 atoms): 623 s on 16 vCPUs (AMD EPYC)."]}